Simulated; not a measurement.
{"formula": "CuZnNiF6", "space_group": "P4_2nm", "property": "piezoelectric response", "method": {"name": "r²SCAN+U (U = 2.4 eV on Ni), from the Berry phases and stresses of strained cells, the Born charges and the vibrations at Γ, at 0 K", "program": "dft", "known_error": "In our tests of r²SCAN on three crystals like wurtzite, d₃₃ was 2 to 20% from the measured one, and a soft crystal's coefficients, or those whose electrons' and atoms' parts largely cancel, can be much further off; none of those tests was on a magnet."}, "notes": ["The coefficients are the independent ones of one domain, in Voigt's notation, with x along a and y in the plane of a and b. e is for a held strain, and d for a free crystal. Both change sign in the inverted crystal.", "The remaining notes are on the crystal's structure and ground state.", "r²SCAN+U can choose the wrong magnetic order, or give one to a crystal that really has none."], "caution": "The crystal's structure or ground state is in some doubt; see the notes after the results.", "values": {"largest_longitudinal_e_C_per_m2": null, "largest_longitudinal_d_pC_per_N": null, "largest_shear_d_pC_per_N": null, "size_of_hydrostatic_d_pC_per_N": null, "largest_longitudinal_g_mV_m_per_N": null, "largest_thickness_coupling_k2_percent": null, "largest_shear_thickness_coupling_k2_percent": null, "largest_clamped_film_e31f_C_per_m2": null, "largest_harvesting_figure_GPa": null, "e_C_per_m2": null, "d_pC_per_N": null}, "structure": {"cell": {"a": 4.611, "c": 9.516}, "sites": [["Cu", "2a", 0, 0, 0], ["Zn", "2a", 0, 0, 0.3319], ["Ni", "2a", 0, 0, 0.6667], ["F", "4c", 0.1979, 0.1979, 0.829], ["F", "4c", 0.2048, 0.2048, 0.5016], ["F", "4c", 0.1999, 0.1999, 0.1683]], "relaxed_in": "r²SCAN+U (U = 2.4 eV on Ni)", "starting_structure": "a calculated one from the Alexandria database"}, "ground_state": {"method": "r²SCAN+U", "program": "dft", "energy_above_hull_meV_per_atom": 21, "magnetic_order": "ferrimagnetic", "kind_of_order_is_decided_in_this_method": false}, "notes_on_the_results": {"notes": ["No reliable coefficients were found. With the atoms free, the lowest eigenvalue of the elastic constants, which counts a shear's constant twice, is −58.0 GPa, and still −39.2 GPa with the vibrations and strains stiffened by their likely error, so in this method the structure is mechanically unstable. The lowest eigenvalue belongs to the strain ε₄, with x along a and y in the plane of a and b. What the strained cells gave in r²SCAN+U follows. Those numbers are for a cell that is held in this shape, and don't count as results. Elastic constants, with the atoms free and no field: C₁₁ = 150, C₁₂ = 116, C₁₃ = 101, C₃₃ = 199, C₄₄ = −29.0 and C₆₆ = 95.3 GPa. Piezoelectric stress coefficients, with x along a and y in the plane of a and b: e₁₅ = 0.00, e₃₁ = −0.02 and e₃₃ = −0.02 C/m².", "The remaining notes are on the crystal's structure and ground state.", "The magnetic order is undecided, since the lowest states are too close to rank with confidence.", "The crystal has moments on Cu, which has no U, and in our tests on such compounds the gap in r²SCAN+U was typically a third of HSE06's."]}, "run_times": {"this_property": ["r²SCAN+U finite-difference Γ-point phonons with their ground state (18 atoms, 128 k-points, spin-polarised): 5.5 min on 16 vCPUs (Intel Xeon).", "r²SCAN+U single point with Berry-phase polarisation, 27 runs (18 atoms, spin-polarised): from 21 s (256 k-points) to 2.7 min (500 k-points) on 16 vCPUs, summing to 23 min.", "HSE06 single point (18 atoms, 75 k-points, spin-polarised): 99 s on 16 vCPUs (Intel Xeon).", "HSE06 DFPT permittivity and Born charges with their ground state (18 atoms, 75 k-points, further k-points of its own for the field's response, spin-polarised): 6.2 min on 32 vCPUs (Intel Xeon).", "Together these used 11 vCPU-hours."]}}